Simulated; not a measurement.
{"series": "Scattering at the faces of NiSi (MnP type), with half of a further layer, on random sites", "what_changes": "the face", "about": "These values are gathered from the members' own records, and the series may have further members that aren't given here. A pair of members is compared in the methods that have both. The methods disagree on it if two put it in opposite orders, each by more than any stated margin, and it's otherwise too close to tell if one is within that margin. Signs are counted likewise. A percentage is null where the mean size is within the margin. Agreement between methods doesn't show that they're right.", "quantities": [{"quantity": "drift_lost", "methods_and_checks": ["Plane-wave PAW DFT in the DFT code gave the probabilities with which the face reflects each Bloch state at the Fermi level of a half-infinite crystal into each other one. Boltzmann's equation then gave what that costs a current along the face, with the crystal's own band velocities and one mean free path for all states. Nothing is fitted. Structures were relaxed in r²SCAN (with rVV10 under a sheet), in cells about 1 nm wide, but for steps and ordered layers. A learned potential first relaxed any defects and roughness, and annealed or melted any cover that was laid at random, which may have ordered. All methods share those structures. Faces and their endings were chosen by their geometry, and not by their energies. drift_lost is 0 for a face that keeps every electron's velocity along it, and 1 for a diffuse one, and it passes 1 where electrons are turned back. One minus it is the specularity that gives a thick film the same resistivity under Fuchs' boundary condition on this crystal's own Fermi surface. That isn't the one that the free-electron formula would fit, nor the share that keeps its wavevector. The added resistivity times the thickness is for one such face on a film that is much thicker than the mean free path, and doesn't depend on that path. Both are means over the current's directions in the face, unless one is named. A point defect's cross-section is the rise in drift_lost over the flat bare face's, times the area for each defect. The atoms are frozen. Left out are roughness on scales beyond the cell, any conduction by surface states or by a covering layer itself, collisions while an electron lingers at the face, and a thin film's own quantised bands. This method missed its lab check. The main method differed from 14 measured rises in resistivity of thin single-crystal films, of 6 elemental metals, by a factor of 1.8 on average (all too low), with a guessed roughness or cover and the other face diffuse. In the one magnet it was over fourfold too low. It differed from 12 measured effects of covering or roughening a face by a factor of 2.0 on average, and on differences between one metal's covers did hardly better than predicting none. Nearly all of those measurements are from one laboratory. No compound has a firm check. Earlier calculations of scattering at faces missed too. For adsorbates in eight small cells, a cutoff of 570 eV, a thicker slab and a denser self-consistent mesh each moved drift_lost by at most 1.5%, four times the summed k-points by at most 3% (but one bare face's by 7%), and a deeper and finer relaxation by at most 6%. Cells 1.5 times as wide moved it by at most 3% for four rough faces and by +13% for an oxidised one, and raised four lone adsorbates' cross-sections by 0 to 23%. A smearing of 0.2 eV can itself change a face's reflections. Quantum wave packets, in tight-binding models fitted to DFT, were run on wide unrelaxed films 4 to 10 nm thick, with a lifetime of 15 fs. Their rise over the bulk's resistivity was the following multiple of this model's for the same finite film: 1.07 to 1.4 for rough Cu(111) and Cu(100), 1.4 to 1.6 for rough Rh(111), 1.6 to 2.4 for rough Mo(100), 0.8 to 0.9 for flat Cu(111), 1.2 to 1.3 for flat Rh(111), and 1.6 to 1.9 for flat Mo(100). On flat Cu(100) they gave a rise of 2 to 4%, where this model gives under 0.5%."], "members": [{"member": "NiSi(001), ending in Si that lies 0.59 Å above the next layer, of Ni", "note": "A whole layer of the conductor is 2.78 Å thick. In this cell the flat bare face is reconstructed, with its outermost atoms 0.31 Å rms off the crystal's period. It may differ in another cell or when warm. Its two samples' drift_lost differs by 0.10. Its own record has a further doubt.", "r²SCAN": 0.637, "PBEsol": 0.637, "LAK": 0.629}, {"member": "NiSi(010)", "note": "A whole layer of the conductor is 1.67 Å thick.", "r²SCAN": 0.856, "PBEsol": 0.85, "LAK": 0.854}], "agreement": {"margin": 0.02, "all methods": {"on_each_member's_sign": {"agree": 2, "disagree": 0}, "on_each_pair's_order": {"agree": 1, "disagree": 0}}, "PBEsol against r²SCAN": {"on_each_member's_sign": {"agree": 2, "disagree": 0}, "on_each_pair's_order": {"agree": 1, "disagree": 0}, "mean_difference": -0.003, "mean_absolute_difference_as_percent_of_the_mean_size": 0.4, "mean_absolute_difference_in_changes_between_members_as_percent_of_their_mean_size": 2.7}, "LAK against r²SCAN": {"on_each_member's_sign": {"agree": 2, "disagree": 0}, "on_each_pair's_order": {"agree": 1, "disagree": 0}, "mean_difference": -0.005, "mean_absolute_difference_as_percent_of_the_mean_size": 0.7, "mean_absolute_difference_in_changes_between_members_as_percent_of_their_mean_size": 2.7}}}, {"quantity": "one face's added resistivity times the film's thickness, in µΩ cm nm", "methods_and_checks": ["Plane-wave PAW DFT in the DFT code gave the probabilities with which the face reflects each Bloch state at the Fermi level of a half-infinite crystal into each other one. Boltzmann's equation then gave what that costs a current along the face, with the crystal's own band velocities and one mean free path for all states. Nothing is fitted. Structures were relaxed in r²SCAN (with rVV10 under a sheet), in cells about 1 nm wide, but for steps and ordered layers. A learned potential first relaxed any defects and roughness, and annealed or melted any cover that was laid at random, which may have ordered. All methods share those structures. Faces and their endings were chosen by their geometry, and not by their energies. drift_lost is 0 for a face that keeps every electron's velocity along it, and 1 for a diffuse one, and it passes 1 where electrons are turned back. One minus it is the specularity that gives a thick film the same resistivity under Fuchs' boundary condition on this crystal's own Fermi surface. That isn't the one that the free-electron formula would fit, nor the share that keeps its wavevector. The added resistivity times the thickness is for one such face on a film that is much thicker than the mean free path, and doesn't depend on that path. Both are means over the current's directions in the face, unless one is named. A point defect's cross-section is the rise in drift_lost over the flat bare face's, times the area for each defect. The atoms are frozen. Left out are roughness on scales beyond the cell, any conduction by surface states or by a covering layer itself, collisions while an electron lingers at the face, and a thin film's own quantised bands. This method missed its lab check. The main method differed from 14 measured rises in resistivity of thin single-crystal films, of 6 elemental metals, by a factor of 1.8 on average (all too low), with a guessed roughness or cover and the other face diffuse. In the one magnet it was over fourfold too low. It differed from 12 measured effects of covering or roughening a face by a factor of 2.0 on average, and on differences between one metal's covers did hardly better than predicting none. Nearly all of those measurements are from one laboratory. No compound has a firm check. Earlier calculations of scattering at faces missed too. For adsorbates in eight small cells, a cutoff of 570 eV, a thicker slab and a denser self-consistent mesh each moved drift_lost by at most 1.5%, four times the summed k-points by at most 3% (but one bare face's by 7%), and a deeper and finer relaxation by at most 6%. Cells 1.5 times as wide moved it by at most 3% for four rough faces and by +13% for an oxidised one, and raised four lone adsorbates' cross-sections by 0 to 23%. A smearing of 0.2 eV can itself change a face's reflections. Quantum wave packets, in tight-binding models fitted to DFT, were run on wide unrelaxed films 4 to 10 nm thick, with a lifetime of 15 fs. Their rise over the bulk's resistivity was the following multiple of this model's for the same finite film: 1.07 to 1.4 for rough Cu(111) and Cu(100), 1.4 to 1.6 for rough Rh(111), 1.6 to 2.4 for rough Mo(100), 0.8 to 0.9 for flat Cu(111), 1.2 to 1.3 for flat Rh(111), and 1.6 to 1.9 for flat Mo(100). On flat Cu(100) they gave a rise of 2 to 4%, where this model gives under 0.5%."], "members": [{"member": "NiSi(001), ending in Si that lies 0.59 Å above the next layer, of Ni", "note": "A whole layer of the conductor is 2.78 Å thick. In this cell the flat bare face is reconstructed, with its outermost atoms 0.31 Å rms off the crystal's period. It may differ in another cell or when warm. Its two samples' drift_lost differs by 0.10. Its own record has a further doubt.", "r²SCAN": 11.26, "PBEsol": 11.05, "LAK": 11.28}, {"member": "NiSi(010)", "note": "A whole layer of the conductor is 1.67 Å thick.", "r²SCAN": 18.57, "PBEsol": 18.48, "LAK": 18.57}], "agreement": {"margin": 0.3, "all methods": {"on_each_member's_sign": {"agree": 2, "disagree": 0}, "on_each_pair's_order": {"agree": 1, "disagree": 0}}, "PBEsol against r²SCAN": {"on_each_member's_sign": {"agree": 2, "disagree": 0}, "on_each_pair's_order": {"agree": 1, "disagree": 0}, "mean_difference": -0.15, "mean_absolute_difference_as_percent_of_the_mean_size": 1.0, "mean_absolute_difference_in_changes_between_members_as_percent_of_their_mean_size": 1.6}, "LAK against r²SCAN": {"on_each_member's_sign": {"agree": 2, "disagree": 0}, "on_each_pair's_order": {"agree": 1, "disagree": 0}, "mean_difference": 0.01, "mean_absolute_difference_as_percent_of_the_mean_size": 0.1, "mean_absolute_difference_in_changes_between_members_as_percent_of_their_mean_size": 0.3}}}]}